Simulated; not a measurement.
{"formula": "Sc2ZnSn", "space_group": "P4/mmm", "property": "altermagnetism and spin splitting", "method": {"name": "r²SCAN", "program": "dft", "known_error": "Its classing of a given order agreed with a second analysis for all 137 antiferromagnets in our tests, so it is as sure as the calculated order and structure."}, "notes": ["The values leave out spin–orbit coupling.", "The remaining notes are on the crystal's structure and ground state.", "r²SCAN can give a metal moments that are too large, or that the real one lacks, and can choose the wrong order."], "caution": "The crystal's structure or ground state is in some doubt; see the notes after the results.", "structure": {"cell": {"a": 4.434, "c": 4.152}, "sites": [["Sc", "2e", 0, 0.5, 0.5], ["Zn", "1a", 0, 0, 0], ["Sn", "1c", 0.5, 0.5, 0]], "relaxed_in": "r²SCAN", "starting_structure": "a calculated one from the Alexandria database"}, "values": {"is_altermagnet": false, "largest_spin_moment_within_a_sphere_μB": 0.36}, "ground_state": {"method": "r²SCAN", "program": "dft", "energy_above_hull_meV_per_atom": 99, "magnetic_order": "antiferromagnetic", "kind_of_order_is_decided_in_this_method": false}, "notes_on_the_results": {"notes": ["In the calculated order, spins are parallel out to 3.14 Å, and opposed in all of the Sc–Sc pairs at 4.15 Å and in none at 4.43 Å. The real crystal's pattern can be another.", "It isn't an altermagnet, since a translation takes one spin's atoms to the other's, which makes the two spins' bands the same at every k-point. None of the orders that were searched is one.", "The remaining notes are on the crystal's structure and ground state.", "The magnetic order is undecided, since the lowest states are too close to rank with confidence."]}}